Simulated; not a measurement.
{"formula": "Ta5Ge3", "space_group": "I4/mcm", "property": "relaxed structure and ground state", "method": {"name": "optB88-vdW", "program": "VASP 6.6.1", "in_general": "The crystal is relaxed with density functional theory in VASP, a plane-wave PAW code, using optB88-vdW, a nonlocal van der Waals functional, with spin. DFT starts from a learned potential's guess (PET-MAD or PET-OMat) where that lies near the starting structure, and from the starting structure too where the guess goes far. A few collinear magnetic orders are tried wherever a moment survives, and the relaxation keeps the starting symmetry unless such an order lowers it. All this is at 0 K, for perfectly ordered crystals, without zero-point energy, spin–orbit coupling or a Hubbard U. VASP gives the energies, forces and stresses, and our own optimiser moves the atoms and the cell, with the stress corrected for the finite cutoff."}, "values": {"volume_Å3_per_atom": 16.74, "density_g_per_cm3": 13.92, "formation_energy_eV_per_atom": -0.317, "band_gap_eV": 0.0, "magnetic_order": "none"}, "structure": {"cell": {"a": 6.662, "c": 12.071}, "sites": [["Ta", "4c", 0, 0, 0], ["Ta", "16l", 0.1596, 0.6596, 0.155], ["Ge", "4a", 0, 0, 0.25], ["Ge", "8h", 0.3626, 0.8626, 0]], "relaxed_in": "optB88-vdW", "starting_structure": "a calculated one from the Materials Project", "before_relaxation": {"space_group": "I4/mcm", "cell": {"a": 6.635, "c": 12.017}, "sites": [["Ta", "4c", 0, 0, 0], ["Ta", "16l", 0.1608, 0.6608, 0.1538], ["Ge", "4a", 0, 0, 0.25], ["Ge", "8h", 0.3641, 0.8641, 0]]}}, "notes_on_the_results": {"notes": ["Relaxed Ta₅Ge₃: space group I4/mcm, 16 atoms in the primitive cell, 16.74 Å³ per atom, 13.92 g/cm³", "Neighbours: Ta1 has 6 Ge (4 at 2.58 and 2 at 3.02 Å) and 8 Ta at 3.13 Å. Ta2 has 5 Ge (1 at 2.68, 2 at 2.73 and 2 at 2.75 Å) and 10 Ta (6 at 2.86 to 3.13 and 4 at 3.54 Å). Ge1 has 10 Ta (8 at 2.75 and 2 at 3.02 Å). Ge2 has 8 Ta (2 at 2.58, 2 at 2.68 and 4 at 2.73 Å) and 1 Ge at 2.59 Å.", "Formation energy: −0.317 eV per atom, from bcc Ta (space group Im-3m) and Ge (space group Fd-3m).", "Magnetism: no moments. No lower state came from starting with parallel spins.", "Band gap (optB88-vdW): none, so it is a metal. The density of states at the Fermi level, averaged over about 0.1 eV, is 0.45 per eV per atom."]}, "run_times": {"this_calculation": ["VASP, optB88-vdW single point, 4 runs (16 atoms): from 57 s (16 k-points, spin-polarised, light settings) to 2.7 min (5×5×5 k-mesh, light settings) on 32 vCPUs (AMD EPYC), summing to 7.9 min.", "The learned potential PET-OMat, finite-difference Hessian to precondition DFT's relaxation, 2 runs (16 atoms): 10 to 12 s each on 4 vCPUs (AMD EPYC).", "VASP, optB88-vdW relaxation, 2 runs (16 atoms): 4.1 min (75 k-points, 4 steps) and 10 min (200 k-points, 3 steps) on 32 vCPUs.", "VASP, optB88-vdW single point with band energies (16 atoms, 200 k-points, bands at 61 k-points): 2.7 min on 32 vCPUs (AMD EPYC).", "Together these used 13 vCPU-hours."]}}